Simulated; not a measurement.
{"formula": "YOF", "space_group": "P2_1/c", "property": "point defect", "of": {"defect": "C on O's site"}, "method": {"name": "r²SCAN supercell at one k-point, searched from several starting structures in PBEsol, relaxed in VASP, given its energies by single points in our DFT code, corrected for its size, and set against HSE06's band edges", "program": "VASP 6.6.1 for the supercells' structures, with our DFT code for their energies, our DFT code for the band edges and the permittivity, and pydefect 0.10.1 for the correction", "known_error": "Twenty-four acceptors' levels were 0.26 eV from measured ones on average, and mostly too deep, and localised holes were up to 0.8 eV too deep; formation energies were 0.5 eV off for Schottky and Frenkel pairs, nearly all in halides, and a like calculation of neutral oxygen vacancies was 0.8 eV off. All those tests but the oxygen vacancies' had VASP's energies for the supercells, and not our DFT code's. The cells weren't relaxed again in our DFT code, which would usually change the energies only slightly. A capture's relaxation and emission peak are more sensitive to that."}, "notes": ["Charges from +4 to −2 were calculated, in a supercell of 72 atoms whose images lie 10.2 Å apart. There, at one mean-value k-point, away from Γ, VASP relaxed 23 defect structures with PBEsol, and then, with r²SCAN, the best at each charge that the defect held. A relaxation stops, often at its first step in the second functional, once it is predicted to gain under 4 meV more in the first or 8 meV in the second, and that gain is counted. One that runs out of steps may have up to 50 meV left. The size correction (after Kumagai and Oba) uses a static permittivity of 7.5 to 11.3 by axis.", "The remaining notes are on the crystal's structure and ground state.", "The gap in r²SCAN is typically 20 to 30% too narrow, by our tests."], "caution": "Some of these results are doubtful; see the notes after them.", "values": {"host_band_gap_eV": 6.66, "stable_charges": [4, 2, 1, 0, -1, -2], "further_charges_may_be_stable": true, "transition_levels": [{"charges": "+4/+2", "above_valence_band_eV": 2.43, "below_conduction_band_eV": 4.23}, {"charges": "+2/+1", "above_valence_band_eV": 2.82, "below_conduction_band_eV": 3.84}, {"charges": "+1/0", "above_valence_band_eV": 3.1, "below_conduction_band_eV": 3.56}, {"charges": "0/-1", "above_valence_band_eV": null, "below_conduction_band_eV": null}, {"charges": "-1/-2", "above_valence_band_eV": 4.5, "below_conduction_band_eV": 2.15, "kind": "hole localised at the defect"}], "formation_energy_with_fermi_level_at_valence_band_top_eV": {"+4": -6.85, "+3": -4.12, "+2": -1.99, "+1": null, "0": 3.93, "-1": 7.5, "-2": 12.01}, "formation_energy_with_fermi_level_in_mid_gap_eV": 3.93, "growth_for_these_energies": {"favours_the_defect": "most", "chemical_potentials_from_elements_at_0_K_eV": {"C": -0.16, "O": -5.93}, "in_equilibrium_with": ["solid Y₄C₇ from the Materials Project", "solid Y₂CF₂ (structure by analogy)", "solid Y₃O₂F₅ (structure by analogy)"]}, "unpaired_electrons": {"+4": 0, "+2": 2, "+1": null, "0": 2, "-1": 1, "-2": 0}, "capture_of_a_carrier": {"charge_before": 1, "captures": "electron", "zero_phonon_line_eV": 3.56, "relaxation_energy_eV": null, "mean_phonon_energy_meV": null, "huang_rhys_factor": null, "classical_barrier_to_nonradiative_capture_eV": null, "emission_peak_if_radiative_eV": null, "emission_width_at_300_K_eV": null}}, "structure": {"cell": {"a": 5.607, "b": 5.502, "c": 5.596, "beta": 99.7}, "sites": [["Y", "4e", 0.1953, 0.0245, 0.2863], ["O", "4e", 0.036, 0.7478, 0.51], ["F", "4e", 0.4468, 0.1868, 0.6422]], "relaxed_in": "r²SCAN", "starting_structure": "a calculated one from the Alexandria database"}, "ground_state": {"method": "r²SCAN", "program": "our DFT code", "energy_above_hull_meV_per_atom": 6, "magnetic_order": "none"}, "notes_on_the_results": {"notes": ["Aligned by the mean electrostatic potential, HSE06's valence-band top lies 0.74 eV below r²SCAN's, and its conduction-band bottom 0.32 eV above r²SCAN's, whose gap is 5.60 eV with the supercell's settings. Unless it is said below, a deep level stays put while those edges move, so its depth changes by that edge's shift.", "The formation energies and levels are from single points in our DFT code with r²SCAN, at the same k-point, on the structures that VASP relaxed: the perfect cell's and the defect's at charges of +4, +3, +2, +1, 0, −1 and −2, and also as the trapped hole distorts it. The elements' energies are our DFT code's too, as the chemical potentials are. The structures, the spins, the orbitals that decide which states count and the relaxation that follows a capture are VASP's. So are r²SCAN's own gap and band edges above, and the energy by which the perfect crystal traps a carrier, which therefore compares only roughly with the energies here.", "The level (+4/+2) takes more than one electron at once (negative U), and there the charge +3 lies 0.30 eV higher. The level (0/−1) isn't settled, since if the localised hole comes out too deep, it comes out too near the valence band. The crossing (0/−2) doesn't depend on that, and lies 4.04 eV above the valence-band top. At the level (−1/−2) the hole is localised on and around one C (one with 4 Y neighbours). Its energy is taken from the orbital that it empties, in the distorted cell with that orbital filled, since r²SCAN would spread it out, and moves with the valence-band top from r²SCAN to HSE06. In our tests holes that spread this far over their neighbours came out 0.2 to 0.3 eV too deep in a cell of the usual size.", "At a charge of −2, it has 4 Y at 2.18 to 2.22 Å, where O had 4 Y at 2.23 to 2.28 Å. At a charge of 0, with two unpaired electrons and 55% of the atoms' spin on one C, it has 4 Y at 2.30 to 2.40 Å and 4 O at 2.79 Å, where O had 4 Y at 2.23 to 2.28 Å and 4 O at 2.76 to 2.80 Å. At a charge of +1, with one unpaired electron and 53% of the atoms' spin on one C, it has 1 O at 1.45 Å and 2 Y at 2.29 Å, where O had 4 Y at 2.23 to 2.28 Å (of which 2 Y are now 2.50 to 2.70 Å away), and lies 0.6 Å off the site, and one O atom has moved 0.8 Å towards the defect's site. At a charge of +2, with two unpaired electrons and 53% of the atoms' spin on one C, it has 1 O at 1.35 Å and 2 Y at 2.41 to 2.47 Å, where O had 4 Y at 2.23 to 2.28 Å (of which 2 Y are now 2.56 to 2.62 Å away), and lies 0.4 Å off the site, and one O atom has moved 1.0 Å towards the defect's site. At a charge of +4, it has 2 O at 1.32 Å, where O had 4 Y at 2.23 to 2.28 Å (of which 4 Y are now 2.53 to 3.14 Å away), and lies 0.8 Å off the site, and 2 O atoms have moved 1.0 to 1.1 Å towards the defect's site. At a charge of −1 the defect has the localised hole. 35% of its orbital is on one C, with 51% in all on four Y nearby. The C's 4 bonds to Y, of 2.18 to 2.22 Å, lengthen by between 0.05 and 0.09 Å.", "At a charge of +1 the defect can capture an electron from the conduction-band bottom, which frees 3.56 eV. The energy that the atoms then give to phonons is uncertain, since before they move the captured carrier may lie partly in a band, so it isn't given, and nor is what follows from it. Any error in HSE06's gap passes into these energies. The electron is taken from its band's edge, though by this method it first traps itself in this crystal, by 0.60 eV, which would lower the zero-phonon line by as much.", "By this method a hole also traps itself in the perfect crystal, by 0.79 eV, so no more than the rest of its depth binds it to the defect.", "These numbers aren't settled, and are only for information. Counted from the valence-band top, the runs put the level (0/−1) at 3.58 eV.", "F₂ and O₂ are taken as no richer than at 1000 K and 1 bar, and all else is at 0 K. With the Fermi level near enough to the valence-band top, or less than 0.65 eV below the conduction-band bottom, its energy is below zero, so it would form until it had pushed the Fermi level back.", "The size correction reaches 3.0 eV, so the energy at a charge of +4 and +3 is less sure. The charge −1 may not be stable, since its hole moves with a band edge that may lie far beyond HSE06's. No charge more positive than +4 was calculated, though it may reach one, so a level may be missing, and the formation energy too high. Each charge's spin was chosen at a k-point that splits degenerate levels, and in PBEsol unless another came close there, so a higher one may be the true one. Only the nearest neighbours are listed, so longer bonds may be left out. HSE06 often makes so wide a gap too narrow, by a few tenths of an eV or, in the widest, by over 2 eV, so levels may lie further from one edge or both than is given, and one just inside the true gap may be missed. The edges' error also passes into the formation energies of charged states, and of those with a shallow or localised carrier.", "With two or more holes, this defect may have a lower structure than the search found, since the atoms around it can then bond or move in more ways than were tried. So the values that this is likeliest to change aren't given, and the others are for the structures that were found.", "The remaining notes are on the crystal's structure and ground state.", "The crystal lies 6 meV per atom above another structure of this formula, a measured one (COD 2106385) in space group R-3m."]}, "run_times": {"this_property": ["Our DFT code, r²SCAN single point, 10 runs: from 8 s (12 atoms, 60 k-points) to 57 s (72 atoms, 1 k-point, spin-polarised) on 4 vCPUs, summing to 5.5 min.", "Our DFT code, HSE06 single point with band energies (12 atoms, 36 k-points, bands at 5 k-points): 42 s on 16 vCPUs (AMD EPYC).", "Our DFT code, r²SCAN single point with band energies, 2 runs (12 atoms, 126 k-points): 10 s (bands at 4 k-points) and 25 s (bands at 16 k-points) on 4 vCPUs.", "Our DFT code, r²SCAN DFPT Γ-point phonons, permittivity and Born charges with their ground state (12 atoms, 60 k-points, further k-points of its own for the field's response): 19 s on 16 vCPUs (AMD EPYC).", "pydefect, finite-size charge corrections, 33 runs: 2 to 3 s each on 4 vCPUs, summing to 79 s.", "Its runs, timed or not, include those on the perfect crystal, and any on an element, but not those behind its hull of competing phases."]}}